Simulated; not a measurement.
{"formula": "TlInHfF6", "space_group": "P4_2nm", "property": "Bader charges", "method": {"name": "r²SCAN, with Bader's analysis of the density", "program": "our DFT code", "known_error": "In our tests on over 100 crystals, our DFT code's and VASP's mean charges of an element differed by 0.01 e in the median, and by about 0.3 e at most, in perchlorates, where our DFT code's match a calculation with all the electrons."}, "notes": ["A Bader charge is not an oxidation state: in a salt it's usually smaller, and in an alloy it also counts how the atoms share the space.", "Our own script averages the atoms' charges, and gives any maximum of the density on a bond between two like atoms of a non-metal or metalloid to those atoms.", "The values leave out spin–orbit coupling.", "The remaining notes are on the crystal's structure and ground state.", "The gap of a halide in r²SCAN is typically 25 to 35% too narrow, by our tests.", "With spin–orbit coupling a gap in r²SCAN is usually too narrow, so it needn't be nearer the real one than the gap without."], "structure": {"cell": {"a": 5.367, "c": 13.016}, "sites": [["Tl", "2a", 0, 0, 0], ["In", "2a", 0, 0, 0.3248], ["Hf", "2a", 0, 0, 0.6795], ["F", "4c", 0.1848, 0.1848, 0.5725], ["F", "4c", 0.1791, 0.1791, 0.7935], ["F", "4c", 0.2325, 0.2325, 0.1835]], "relaxed_in": "r²SCAN", "starting_structure": "a calculated one from the Alexandria database"}, "values": {"mean_charges_e": {"Tl": 0.9, "In": 0.95, "Hf": 2.91, "F": -0.79}, "mean_basin_volumes_Å3": {"Tl": 34.4, "In": 33.5, "Hf": 9.8, "F": 17.6}}, "ground_state": {"method": "r²SCAN", "program": "our DFT code", "energy_above_hull_meV_per_atom": 61, "magnetic_order": "none"}, "notes_on_the_results": {"notes": ["The basins leave out 2% of the cell, where the density is under 0.001 electrons per bohr³."]}, "run_times": {"this_property": ["Our DFT code, r²SCAN single point with Bader charges (18 atoms, 100 k-points): 45 s on 4 vCPUs (Intel Xeon)."]}}